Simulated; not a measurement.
{"formula": "C10H8CaCuO11", "space_group": "C2/c", "property": "band gap and magnetic moments under pressure", "method": {"name": "r²SCAN+rVV10, from cells of slightly less and more volume with the shape and atoms relaxed, at 0 K", "program": "dft", "known_error": "In our tests of r²SCAN on nine mostly stiff crystals without moments, the gap's dE/d ln V was on average 1.0 eV from the measured one and its dE/dP 7 meV per GPa, though a soft crystal's error per GPa can be many times that, and those tests say nothing of a magnet's slopes."}, "notes": ["The remaining notes are on the crystal's structure and ground state.", "r²SCAN binds monovalent Cu in oxides too weakly against divalent Cu and the metal, by about 0.1 eV for each Cu atom in our test against measurement. So it makes Cu₂O unstable against CuO and Cu, though the real one is stable.", "Without a U, the gap in r²SCAN+rVV10 of a compound with moments on an open d shell can be several times too narrow.", "r²SCAN+rVV10 can choose the wrong magnetic order, or give one to a crystal that really has none."], "caution": "Some of these results are doubtful; see the notes after them.", "structure": {"cell": {"a": 13.542, "b": 14.019, "c": 8.889, "beta": 129.51}, "sites": [["Ca", "4e", 0, 0.1038, 0.25], ["Cu", "4e", 0, 0.3903, 0.25], ["H", "8f", -0.0098, 0.4117, 0.6523], ["H", "8f", 0.1004, 0.1348, 0.9723], ["H", "8f", 0.2142, 0.4471, 0.5589], ["H", "8f", 0.2171, 0.3377, 0.5701], ["C", "8f", 0.1393, 0.2885, 0.1828], ["C", "8f", 0.1551, 0.0888, 0.7398], ["C", "8f", 0.1664, 0.1851, 0.9853], ["C", "8f", 0.203, 0.2667, 0.0984], ["C", "8f", 0.2117, 0.1687, 0.8846], ["O", "4e", 0, 0.5485, 0.25], ["O", "8f", 0.0896, 0.3706, 0.1448], ["O", "8f", 0.1325, 0.2254, 0.2768], ["O", "8f", 0.1375, 0.0097, 0.7877], ["O", "8f", 0.124, 0.1083, 0.5776], ["O", "8f", 0.1582, 0.3919, 0.5214]], "relaxed_in": "r²SCAN+rVV10", "starting_structure": "a measured one from the Crystallography Open Database"}, "values": {"gap_slope_with_pressure_meV_per_GPa": 5.1, "gap_slope_with_log_volume_eV": -0.22, "least_direct_gap_slope_with_log_volume_eV": 0.01, "log_moment_slope_with_log_volume": null, "hydrostatic_bulk_modulus_GPa": 43.9}, "ground_state": {"method": "r²SCAN+rVV10", "program": "dft", "energy_above_hull_meV_per_atom": 133, "band_gap_eV": 1.91, "magnetic_order": "ferromagnetic", "kind_of_order_is_decided_in_this_method": false}, "notes_on_the_results": {"notes": ["With 2% less and more volume (steps of 0.02 in ln V), and the shape and atoms relaxed, in the same magnetic order, the pressure changes by +0.91 and −0.84 GPa, which is a bulk modulus of 43.9 GPa. Each 1% of volume changes a by 0.32%, b by 0.34% and c by 0.20%, and the angles too.", "The r²SCAN+rVV10 gap changes by +3 meV when squeezed and by −6 meV when stretched, so dE/d ln V is −0.22 eV and dE/dP is 5.1 meV per GPa. The two sides differ, so that slope is rough.", "The least direct gap changes by 0 meV when squeezed and by 0 meV when stretched, so its dE/d ln V is 0.01 eV and its dE/dP is −0.2 meV per GPa.", "The moments are too weak for a slope, at 0.036 μB per atom. From the squeezed cell to the stretched one, the integral of the spin density's size is 0.036, 0.036 and 0.036 μB per atom.", "Its elastic constants didn't settle whether the structure is mechanically stable, and these results are for it with its symmetry kept.", "A slope of under 1 eV in the volume is within the method's error, so even its sign is unsure.", "The remaining notes are on the crystal's structure and ground state.", "The crystal's relaxation moved far from the starting structure.", "Its cell's b ends 6% longer than in the measured structure from which it began, which is beyond the usual error.", "The magnetic order is undecided, since the lowest states are too close to rank with confidence.", "The gap depends on the order: in r²SCAN+rVV10 and on the same k-points, another state, with opposed spins and no net moment, has a gap that is 0.07 eV wider."]}, "run_times": {"this_property": ["r²SCAN+rVV10 relaxation in a fixed cell, 9 runs (62 atoms, 75 k-points, spin-polarised): from 60 s (3 steps) to 6.8 min (8 steps) on 16 vCPUs, summing to 31 min.", "r²SCAN+rVV10 single point with band energies, 3 runs (62 atoms, 75 k-points, spin-polarised): from 1.9 min (bands at 28 k-points) to 2.5 min (bands at 42 k-points) on 16 vCPUs (Intel Xeon), summing to 6.4 min.", "Together these used 10 vCPU-hours."]}}